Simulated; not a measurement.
{"formula": "Cu3MnTe2S2", "space_group": "Cmm2", "property": "orbital make-up of the electronic states", "method": {"name": "r²SCAN, with Löwdin's projections of the states", "program": "our DFT code", "known_error": "In our tests on 61 crystals, our DFT code and VASP agreed within 0.05 eV on a centre and 1 point on a share nine times in ten, but another choice of orbitals often changes a share by 10 to 60% of itself, and typically moves a centre by 0.1 eV, or by 0.3 for an early metal's d and 0.7 for a metal's p."}, "notes": ["Our DFT code projects the states on free atoms' orbitals, made orthogonal by Löwdin's method, and our own script averages over energy, so counts and shares are approximate.", "A shell's centre is the mean energy of the middle 80% of its filled states, over all its element's atoms, and its marks are the means around their 10% and 90% points. Its count includes its share of the bonds, so a formally empty shell has one too.", "Energies are from the Fermi level, and states are counted down to −12 eV, or −17 for Te 5s, Te 5p and S 3p. A shell may have gaps between its marks, so its centre is a mean and needn't be a level. Weight in a distant band can pull a mark far out, and the centre too.", "Densities of states are of both spins, and are converged to about 5%, except beside narrow peaks and in dips. Those at the Fermi level are averaged over about 0.1 eV, so beside a steep edge they take in its tail.", "The rest of the states lies in shells that aren't named, such as most elements' outer s, or in no orbital, as between the atoms. Most metals' empty p shells aren't projected on, so their neighbours' counts and shares take in part of that weight.", "These states are calculated without spin–orbit coupling, which would split Te 5p.", "The remaining notes are on the crystal's structure and ground state.", "Without a U, r²SCAN can turn an insulating sulfide or selenide with moments into a metal, as r²SCAN did GaV₄S₈ in our tests, though most such metals had no gap in HSE06 either.", "r²SCAN can give a metal moments that are too large, or that the real one lacks, and can choose the wrong order."], "structure": {"cell": {"a": 7.793, "b": 8.172, "c": 5.597}, "sites": [["Cu", "2a", 0, 0, 0], ["Cu", "4c", 0.25, 0.25, 0.4546], ["Mn", "2a", 0, 0, 0.4834], ["Te", "4d", 0.2728, 0, 0.7405], ["S", "4e", 0, 0.2211, 0.2511]], "relaxed_in": "r²SCAN", "starting_structure": "a calculated one, made by putting other elements into a structure from the Materials Project or the Crystallography Open Database and relaxing it with the learned potential PET-OMat"}, "values": {"filled_shells": {"Cu 3d": {"electrons_per_atom": 9.7, "centre_eV": -2.61, "lower_mark_eV": -4.1, "upper_mark_eV": -1.3}, "Mn 3d": {"electrons_per_atom": 5.6, "centre_eV": -2.79, "lower_mark_eV": -5.0, "upper_mark_eV": -0.8}, "Te 5s": {"electrons_per_atom": 1.9, "centre_eV": -11.34, "lower_mark_eV": -11.8, "upper_mark_eV": -7.2}, "Te 5p": {"electrons_per_atom": 4.5, "centre_eV": -2.78, "lower_mark_eV": -4.9, "upper_mark_eV": -0.5}, "S 3p": {"electrons_per_atom": 4.8, "centre_eV": -3.9, "lower_mark_eV": -5.5, "upper_mark_eV": -0.8}}, "states_at_the_fermi_level_per_eV_per_atom": 0.37, "mean_states_per_eV_per_atom_in_ranges_from_the_fermi_level": {"−1.5 to 0 eV": 0.78, "−0.3 to 0 eV": 0.51, "0 to 0.3 eV": 0.31, "0 to 1.5 eV": 0.25}, "shares_at_the_fermi_level_percent": {"Te 5p": 35, "Cu 3d": 23, "S 3p": 22, "Mn 3d": 15, "Te 5s": 1, "the rest": 5}, "states_at_the_fermi_level_per_eV_per_atom_of_its_element": {"Cu 3d": 0.23, "Mn 3d": 0.43, "Te 5s": 0.011, "Te 5p": 0.51, "S 3p": 0.32}}, "ground_state": {"method": "r²SCAN", "program": "our DFT code", "energy_above_hull_meV_per_atom": 76, "magnetic_order": "ferromagnetic"}, "notes_on_the_results": {"notes": ["Within 1.5 eV of the Fermi level the density of states, per eV and atom and averaged over about 0.1 eV, is highest (0.99) at −1.30 eV. Within 1.5 eV of the Fermi level it is lowest (0.012) at +1.45 eV."]}, "run_times": {"this_property": ["Our DFT code, r²SCAN single point with density of states (8 atoms, 7×7×7 k-mesh, 12×12×12 k-mesh for the density of states, spin-polarised): 2.3 min on 16 vCPUs (Intel Xeon)."]}}